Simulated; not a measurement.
{"formula": "Ca8Bi4H2O", "space_group": "I4/mmm", "property": "relaxed structure and formation energy", "method": {"name": "r²SCAN+rVV10", "program": "our DFT code"}, "notes": ["A learned potential took the relaxation's first steps, and DFT finished it. No distortion of lower symmetry was looked for, except any that an order of spins or orbitals brings, so the crystal may be unstable against one.", "The values with spin–orbit coupling rest on a further run, with no atom moved. All the others leave it out. In our tests on six compounds, our DFT code and VASP differed by 0.01 eV per atom on average in the coupling's effect on the formation energy.", "The hull is built from a list of measured and predicted phases of these elements, in the same method. Most of those were relaxed by a learned potential and then loosely by DFT, which in a few left the potential's cell as it was.", "Without spin–orbit coupling, which lowers free atoms of Tl, Pb, Bi and Po, the cohesive energy is too high.", "A label such as Ca1 counts that element's sites, in the structure's order.", "The formation energy is relative to fcc Ca, rhombohedral Bi, O₂ molecules and H₂ molecules.", "Our list of phases has no other structure of this formula, so none was compared.", "Without spin–orbit coupling, the gap in r²SCAN+rVV10 of a compound of Pb, Bi or Po can be far wider than the real one, as it is in PbTe and Bi₂Te₃.", "With spin–orbit coupling a gap in r²SCAN+rVV10 is usually too narrow, so it needn't be nearer the real one than the gap without."], "structure": {"cell": {"a": 4.672, "c": 34}, "sites": [["Ca", "4c", 0, 0.5, 0], ["Ca", "4d", 0, 0.5, 0.25], ["Ca", "4e", 0, 0, 0.0811], ["Ca", "4e", 0, 0, 0.3384], ["Bi", "4e", 0, 0, 0.1779], ["Bi", "4e", 0, 0, 0.432], ["O", "2a", 0, 0, 0], ["H", "4e", 0, 0, 0.2713]], "relaxed_in": "r²SCAN+rVV10", "before_relaxation": {"source": "a calculated one, made by putting other elements into a structure from the Materials Project or the Crystallography Open Database and relaxing it with the learned potential PET-OMat", "space_group": "I4/mmm", "cell": {"a": 4.725, "c": 34.36}, "sites": [["Ca", "4c", 0, 0.5, 0], ["Ca", "4d", 0, 0.5, 0.25], ["Ca", "4e", 0, 0, 0.0812], ["Ca", "4e", 0, 0, 0.3382], ["Bi", "4e", 0, 0, 0.1781], ["Bi", "4e", 0, 0, 0.4317], ["O", "2a", 0, 0, 0], ["H", "4e", 0, 0, 0.2713]]}}, "values": {"formation_energy_eV_per_atom": -1.331, "energy_above_hull_meV_per_atom": 3, "cohesive_energy_eV_per_atom": 3.69, "band_gap_eV": 1.0, "gap_is_direct": false, "least_direct_gap_eV": 1.17, "density_g_per_cm3": 5.26, "volume_Å3_per_atom": 24.74, "magnetic_order": "none", "formation_energy_with_spin_orbit_eV_per_atom": -1.311, "band_gap_with_spin_orbit_eV": 0.57, "least_direct_gap_with_spin_orbit_eV": 0.75, "dimensions_of_bonding": 3, "is_polar": false, "nearest_neighbours_Å": {"Ca–H": 2.28, "Ca–O": 2.34, "Bi–H": 3.18, "Ca–Bi": 3.18}, "neighbours": {"Ca1": "2 O at 2.34 Å (180° apart) and 4 Bi at 3.29 Å", "Ca2": "4 H at 2.45 Å, 4 Ca at 3.30 Å and 4 Bi at 3.39 Å", "Ca3": "1 O at 2.76 Å and 5 Bi (1 at 3.29 and 4 at 3.33 Å)", "Ca4": "1 H at 2.28 Å and 5 Bi (1 at 3.18 and 4 at 3.35 Å)", "Bi1": "1 H at 3.18 Å and 9 Ca (1 at 3.29, 4 at 3.35 and 4 at 3.39 Å)", "Bi2": "9 Ca (1 at 3.18, 4 at 3.29 and 4 at 3.33 Å)", "O": "6 Ca (4 at 2.34 and 2 at 2.76 Å) [OCa₆ octahedron, uneven bonds]", "H": "5 Ca (1 at 2.28 and 4 at 2.45 Å) and 1 Bi at 3.18 Å [HCa₅ square pyramid]"}, "lowest_mixture_of_other_formulas": [{"formula": "Ca2BiH", "space_group": "P4/nmm", "share_of_atoms": 0.533, "formation_energy_eV_per_atom": -0.964, "structure_is_by_analogy": true}, {"formula": "Ca4Bi2O", "space_group": "I4/mmm", "share_of_atoms": 0.467, "formation_energy_eV_per_atom": -1.757, "structure_is_from": "the Materials Project"}], "energy_above_that_mixture_meV_per_atom": 3}, "notes_on_the_results": {"notes": ["Through its 0 to 2 O and 0 to 4 H, each Ca shares edges with 0 to 4 Ca, and corners with 4 to 10 Ca (Ca–O/H–Ca 90 to 180°). That count leaves out Bi.", "The relaxed crystal is itself among the listed phases, one from OQMD.", "No moments survive from a start with parallel spins.", "The band gap is indirect, from the zone-boundary point k = (0, 0, 1) to the zone-boundary point k = (0.5, 0.5, 0). The least direct gap lies at the zone-boundary point k = (0, 0, 1). Here k is in the reciprocal axes of the conventional cell."], "on_the_method": {"known_error": "On compounds with a large volume per atom in our tests, it missed measured formation enthalpies by 0.06 eV per atom and volumes by 1.7% on average. Its competing phases and elements may have used any of our builds. Put on one zero, their energies agreed within 0.13 meV per atom in nine of ten, but about one magnetic run in fifty ended in another state."}}, "run_times": {"relaxation_and_ground_state": ["The learned potential PET-MAD, first guess at the structure, which DFT may not use (15 atoms): 10 s on 4 vCPUs (Intel Xeon).", "Our DFT code, r²SCAN+rVV10 single point, 3 runs (15 atoms): from 9 s (25 k-points) to 29 s (128 k-points) on 4 vCPUs, summing to 54 s.", "Our DFT code, r²SCAN+rVV10 relaxation (15 atoms, 25 k-points, 5 steps): 28 s on 4 vCPUs (Intel Xeon Platinum 8375C).", "Our DFT code, r²SCAN+rVV10 single point with band energies, 2 runs (15 atoms, 25 k-points): 18 s (bands at 30 k-points) and 33 s (bands at 49 k-points) on 4 vCPUs (Intel Xeon).", "Our DFT code, r²SCAN+rVV10+SOC single point with band energies (15 atoms, 25 k-points, bands at 9 k-points): 31 s on 4 vCPUs (AMD EPYC).", "Our DFT code, r²SCAN+rVV10+SOC single point with band energies (15 atoms, 25 k-points, with a search for the band edges over many further k-points): 23 s on 16 vCPUs (AMD EPYC).", "Together these used 18 vCPU-minutes."]}}